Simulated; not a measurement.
{"formula": "Ca3MgN2", "space_group": "C2/m", "property": "orbital make-up of the electronic states", "method": {"name": "r²SCAN+rVV10, with Löwdin's projections of the states", "program": "our DFT code", "known_error": "In our tests on 61 crystals, our DFT code and VASP agreed within 0.05 eV on a centre and 1 point on a share nine times in ten, but another choice of orbitals often changes a share by 10 to 60% of itself, and typically moves a centre by 0.1 eV, or by 0.3 for an early metal's d and 0.7 for a metal's p."}, "notes": ["Our DFT code projects the states on free atoms' orbitals, made orthogonal by Löwdin's method, and our own script averages over energy, so counts and shares are approximate.", "A shell's centre is the mean energy of the middle 80% of its filled states, over all its element's atoms, and its marks are the means around their 10% and 90% points. Its count includes its share of the bonds, so a formally empty shell has one too.", "What a shell has below the lowest energy that is counted, as in the 2s bands of N, O and F, is left out, so its count can be short.", "Energies are from the Fermi level, and states are counted down to −12 eV. A shell may have gaps between its marks, so its centre is a mean and needn't be a level. Weight in a distant band can pull a mark far out, and the centre too.", "Densities of states are of both spins, and are converged to about 5%, except beside narrow peaks and in dips. Those at the Fermi level are averaged over about 0.1 eV, so beside a steep edge they take in its tail.", "The empty d shell of Ca is projected on for the shares, and not for the counts.", "The d shell of Ca is wide enough to take in part of the neighbours' states, so its weight at the Fermi level can be too high."], "caution": "Some of these results are doubtful; see the notes after them.", "structure": {"cell": {"a": 15.189, "b": 3.485, "c": 11.941, "beta": 124.16}, "sites": [["Ca", "4i", 0.1426, 0, 0.2167], ["Ca", "4i", 0.3519, 0, 0.5226], ["Ca", "4i", 0.3543, 0, 0.0429], ["Mg", "4i", 0.1839, 0, 0.7449], ["N", "4i", 0.2449, 0, 0.124], ["N", "4i", 0.2528, 0, 0.63]], "relaxed_in": "r²SCAN+rVV10", "starting_structure": "a calculated one from the Alexandria database"}, "values": {"filled_shells": {"N 2p": {"electrons_per_atom": 4.9, "centre_eV": -2.38, "lower_mark_eV": -3.6, "upper_mark_eV": -1.5}}, "states_at_the_fermi_level_per_eV_per_atom": 0.25, "mean_states_per_eV_per_atom_in_ranges_from_the_fermi_level": {"−1.5 to 0 eV": 0.22, "−0.3 to 0 eV": 0.28, "0 to 0.3 eV": 0.25, "0 to 1.5 eV": 0.23}, "shares_at_the_fermi_level_percent": {"Ca 3d": 42, "N 2p": 13, "the rest": 45}, "states_at_the_fermi_level_per_eV_per_atom_of_its_element": {"Ca 3d": 0.21, "N 2p": 0.1}}, "ground_state": {"method": "r²SCAN+rVV10", "program": "our DFT code", "energy_above_hull_meV_per_atom": 60, "magnetic_order": "none"}, "notes_on_the_results": {"notes": ["Within 1.5 eV of the Fermi level the density of states, per eV and atom and averaged over about 0.1 eV, is highest (0.33) at the upper end of that range. Within 1.5 eV of the Fermi level it is lowest (0.11) at −1.40 eV.", "The rest of the states lies in shells that aren't named, such as most elements' outer s, or in no orbital, as between the atoms. At the Fermi level it is so large that the named shells are a poor description. Most metals' empty p shells aren't projected on, so their neighbours' counts and shares take in part of that weight."]}, "run_times": {"this_property": ["Our DFT code, r²SCAN+rVV10 single point with density of states, 2 runs (12 atoms, 11×11×11 k-mesh, 20×20×20 k-mesh for the density of states): 3.1 to 3.2 min each on 16 vCPUs (AMD EPYC).", "Of these, the runs added for the analysis of the shells (methods run: r²SCAN+rVV10) used 52 vCPU-minutes.", "Of these, the runs added for the analysis of the Fermi level (methods run: r²SCAN+rVV10) used 49 vCPU-minutes.", "A calculation may also rest on runs that weren't added for it."]}}